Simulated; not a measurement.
{"step": "CHCHCHC* → CHCHCH* + C*", "face": "tetragonal MoSi₂(112)", "about": "Part of a network of reactions for the thermal atomic layer deposition of MoSi2 on itself. The slab was cut from the crystal at rev-vdW-DF2's lattice (a = 3.215, c = 7.867 Å), and is 8.3 Å thick, with its lowest 57% of atoms held and Si outermost. In rev-vdW-DF2 it had the lowest surface energy of 19 endings of 9 low-index faces that aren't polar, each in its smallest cell, at chemical potentials midway between those of the film's equilibria with its two neighbouring solids. In rev-vdW-DF2's tests of this slab with Cl, CO and an adatom, a finer k-mesh than the energies' moved an energy of adsorption by up to 0.02 eV (1.8%), a wider cell (where the site was the same) by 0.03 eV (2.3%), and more held layers by 0.09 eV (7.4%), where the percentages are of those energies' mean size. Its outer atoms shift off their symmetric places, in patterns that lie within 0.02 eV a cell of one another. The film is taken to be this form of the crystal, though it may grow in another, or be amorphous.", "method": "Plane-wave PAW DFT in our DFT code. rev-vdW-DF2 made the structures and vibrations, from starts that learned potentials proposed, and r²SCAN+rVV10, optB88-vdW and RPBE are single points on those structures. optB88-vdW is close kin to rev-vdW-DF2, so their agreement shows little, and RPBE has no dispersion, so it binds large fragments too weakly. A star marks what is adsorbed. Each fragment is alone in its cell on a clean face, where a film that grows is crowded and rough. Energies are electronic, with no zero-point energy unless they say so. The slab is Mo24Si60, with its lowest 48 atoms held, in a cell of 1.24 nm² by 25 Å, with a dipole correction. Its k-mesh is 2×2 shifted for structures and 3×3 for energies, which are extrapolated from a Gaussian smearing of 0.2 eV. Each energy had a search for lower electronic states. rev-vdW-DF2's also tested for a magnet, and the other methods have spin only where it found one. Wavenumbers are with the slab held still, so by the reduced mass the stretch of a bond to one of its atoms is too low, by up to about half where that atom is much the lighter. Reactants and products are each at their lowest found, and apart, from runs that aren't among those timed here. Atoms count as bonded within 1.22 times the sum of their covalent radii plus 0.1 Å, and hollows of different stacking aren't told apart.", "search": "The learned potential PET-MAD began 18 scans and 40 guesses with the bonds half made, and refined the lowest, which it also tried at 24 other places. Another learned potential climbed from 32 copies of the lowest tops. DFT tried 2 of the lowest paths, and a lower one may exist. Moves between sites and conformers are taken to be faster than the step. One calculator jumped between all these structures, which is the likely cause of any warning on its trajectory's energy.", "known_errors": ["Against 15 barriers of small molecules on Ru, Rh, Ir and NiAl, derived from measurements (three are those of functionals that match molecular beams, one of them RPBE), the mean absolute error was 0.41 eV (46% of the mean size) in rev-vdW-DF2, 0.50 (55%) in r²SCAN+rVV10, 0.35 (39%) in optB88-vdW and 0.16 (18%) in RPBE. On average rev-vdW-DF2 put the 7 from the gas 0.56 eV (77%) too low, the 5 splittings on the surface 0.29 eV (31%) too low and the 3 recombinations 0.28 eV (22%) too high. In rev-vdW-DF2, 29 differences between them of over 0.2 eV (0.87 on average) were 58% off, and 86% had the right sign. So rev-vdW-DF2 missed our pass mark (0.2 eV and 25%, with differences under 50% off and 85% right in sign). RPBE met it. Trends between faces are barely tested. No measured case had a halogen, a precursor or a large ligand, or was on Mo or a silicide.", "A random 162 steps were searched again on PET-MAD alone, about three times as hard and from another seed. In rev-vdW-DF2 its top was over 0.1 eV lower (about 14% of a typical barrier) in 24, and that much higher in 11. Only 10 of the lower ones were converged saddles that lead to the products, and those were at most 0.5 eV lower.", "As a test of the program alone, VASP made r²SCAN+rVV10 single points on the same structures for 1099 steps of smaller fragments without spin. Its barriers differed from our DFT code's by a mean 0.004 eV (0.6% of their mean size), and by at most 0.03."], "outcome": "The top is a saddle that was converged on DFT's forces, with a negative curvature along its mode. DFT relaxations from its two sides gave the structures before and after it. Those could stop at 0.05 eV/Å, so either may be a shelf and no true minimum.", "top_above_the_reactants_eV": {"rev-vdW-DF2": 1.88, "r²SCAN+rVV10": 1.95, "optB88-vdW": 1.92, "RPBE": 1.98, "range": "0.10 eV, 5% of their mean size (0.07 eV without RPBE)"}, "reaction_energy_eV": {"rev-vdW-DF2": 1.12, "r²SCAN+rVV10": 1.16, "optB88-vdW": 1.08, "RPBE": 1.09, "range": "0.08 eV, 7% of their mean size (0.08 eV without RPBE)", "signs": "agree"}, "rates": {"about": "By transition-state theory, at kT/h over the highest in free energy of the top and the two sides, with no tunnelling, diffusion or count of equivalent paths. Where two fragments meet, a constant is per site, and is to be multiplied by both coverages. The adsorbate's atoms vibrate harmonically on a rigid slab, with imaginary modes and those under 50 cm⁻¹ raised to that, which understates the entropy of what is loosely bound.", "°C": [200, 300, 400], "forward": {"rev-vdW-DF2_zero_point_change_to_the_top_eV": -0.08, "rev-vdW-DF2_prefactor_over_the_top_at_300_°C_per_s": "5.5e+12", "log10_rate_constant_per_s": {"rev-vdW-DF2": [-6.5, -3.1, -0.7], "r²SCAN+rVV10": [-7.2, -3.6, -1.2], "optB88-vdW": [-6.8, -3.4, -0.9], "RPBE": [-7.5, -3.9, -1.4], "range": [1.0, 0.8, 0.7], "range_without_RPBE": [0.7, 0.5, 0.5]}}, "backward": {"rev-vdW-DF2_zero_point_change_to_the_top_eV": -0.02, "rev-vdW-DF2_prefactor_over_the_top_at_300_°C_per_s": "4.6e+12", "log10_rate_constant_per_s": {"rev-vdW-DF2": [4.8, 6.2, 7.2], "r²SCAN+rVV10": [4.5, 5.9, 7.0], "optB88-vdW": [4.0, 5.5, 6.6], "RPBE": [3.4, 5.1, 6.2], "range": [1.4, 1.1, 1.0], "range_without_RPBE": [0.8, 0.7, 0.6]}}}, "in_rev-vdW-DF2": {"apart": {"CHCHCHC*": "C to 1 Mo and 2 Si; C to 1 Mo; C to 1 Si", "CHCHCH*": "C to 1 Mo and 1 Si; C to 1 Si", "C*": "C to 1 Mo and 2 Si"}, "along_the_path": {"before": {"eV_against_the_top_on_the_structures_mesh": -1.57, "parting_C1–C2_Å": 1.42, "bonded": "C to 1 Mo and 2 Si; C to 1 Mo and 1 Si; C to 1 Si; C to 2 Si"}, "top": {"eV_against_the_top_on_the_structures_mesh": 0.0, "parting_C1–C2_Å": 2.07, "bonded": "C to 1 Mo and 2 Si; C to 1 Mo and 1 Si; C to 2 Si"}, "after": {"eV_against_the_top_on_the_structures_mesh": -0.77, "parting_C1–C2_Å": 3.28, "bonded": "C to 1 Mo and 2 Si; C to 1 Si; C to 2 Si"}}, "at_the_top": {"bonds_to_the_slab_Å": {"C1–Si(s)": [1.81, 1.85], "C1–Mo(s)": [2.19], "C2–Si(s)": [1.98], "C2–Mo(s)": [2.41], "C6–Si(s)": [1.96, 2.05]}, "own_bonds_Å": {"C2–H3": 1.1, "C2–C4": 1.44, "C4–H5": 1.1, "C4–C6": 1.43, "C6–H7": 1.11}, "bader_charge_e": -3.38, "bader_charges_e": {"C1": -1.79, "C2": -0.66, "H3": 0.05, "C4": -0.01, "H5": 0.03, "C6": -1.04, "H7": 0.04}, "work_function_eV": {"clean": 4.58, "with_it": 4.22}, "d_band_centre_of_the_bonded_atoms_when_clean_eV": -0.28, "largest_move_of_a_slab_atom_Å": 0.66, "wavenumbers_cm-1": "360i 226 250 307 364 386 444 498 655 743 771 828 939 997 1157 1213 1250 1369 2921 2999 3018", "structure_Å": "C1 0.00 0.00 0.57; C2 -1.74 -0.99 1.08; H3 -1.99 -0.21 1.81; C4 -1.51 -2.27 1.70; H5 -1.49 -2.22 2.80; C6 -1.37 -3.58 1.16; H7 -1.54 -4.36 1.93; Mo(s) -1.39 -0.08 -1.12; Si(s) 1.17 -0.98 -0.40; Si(s) 0.07 1.80 0.18; Si(s) -3.32 -1.32 -0.07; Si(s) -2.42 -4.20 -0.38; Si(s) 0.10 -4.53 0.09"}}, "doubts": ["Some of these results are doubtful; see the notes after them."], "notes_on_the_results": {"doubts": ["C* moves distant atoms of the slab by up to 0.43 Å, so its energy may include a change of the face itself."]}, "run_times": ["a search for a fragment's poses with the learned potential PET-MAD (91 atoms): 550 s on 16 vCPUs (AMD EPYC).", "a search for a step's saddles with the learned potential PET-MAD (91 atoms): 1,123 s on 16 vCPUs (AMD EPYC).", "rev-vdW-DF2 search for a saddle and its ends in our DFT code, with the learned potential PET-MAD choosing the steps (91 atoms): 9,779 s on 16 vCPUs (Intel Xeon).", "rev-vdW-DF2 relaxation of a slab in our DFT code (84 atoms): 23 s on 16 vCPUs (AMD EPYC).", "rev-vdW-DF2 single point on a slab in our DFT code, with a search for lower electronic states, 3 runs (84 to 91 atoms): 16 to 238 s each on 16 vCPUs (AMD EPYC).", "r²SCAN+rVV10 single point on a slab in our DFT code, with a search for lower electronic states, 2 runs (84 to 91 atoms): 92 to 248 s each on 16 vCPUs (AMD EPYC, Intel Xeon).", "optB88-vdW single point on a slab in our DFT code, with a search for lower electronic states, 2 runs (84 to 91 atoms): 29 to 50 s each on 16 vCPUs (AMD EPYC).", "RPBE single point on a slab in our DFT code, with a search for lower electronic states, 2 runs (84 to 91 atoms): 41 to 127 s each on 16 vCPUs (AMD EPYC, Intel Xeon).", "searches for saddles and their ends with a learned potential, and not DFT (91 atoms): 8 s on one shared H100.", "rev-vdW-DF2 force constants of an adsorbate by finite differences in our DFT code, 2 runs (91 atoms): 222 to 272 s each on 16 vCPUs (AMD EPYC)."]}